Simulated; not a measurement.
{"formula": "NiGaSn", "space_group": "F-43m", "property": "optical response and colour of a metal", "method": {"name": "r²SCAN", "program": "dft", "known_error": "In our tests on 21 metals, its reflectance near 633 nm missed the measured one by 4 percentage points in the median, but by 19 to 28 in copper, TiN and AuAl₂, and in an earlier test by 38 in VN."}, "notes": ["The spectrum is that of independent particles, without local fields or spin–orbit coupling. The free electrons' damping isn't calculated, but taken as 0.1 eV. The transitions between bands are smeared by 0.1 eV, and their lifetimes, which would smooth peaks and dips, are left out.", "A reflectance is a flat surface's at normal incidence, and the colour is that of its mirror reflection in daylight. They and ε are means over polarisations. The film is free-standing and has that mean ε, and the sunlight is AM1.5G. The sphere is far smaller than the wavelength, and a value for a range is a mean over photon energy. The dip is the lowest clear local minimum from 390 to 750 nm, and its place is only rough.", "The lowest plasmon is taken as the first energy at which ε₁ rises through zero with an ε₂ under 2, or under 5 if that zero is sharp. The strongest peak of energy loss can lie far higher. Over 8 eV ε₁ often grazes zero, so the plasmon can be many eV wide, and another zero could have counted. Its energy hasn't been tested against measurement.", "The remaining notes are on the crystal's structure and ground state.", "r²SCAN puts grey tin, the reference for Sn, about 0.1 eV per atom too far below white tin, the metal (against the real difference in Mehl et al., arXiv:2010.07168). So a metal's formation energy can be about 0.1 eV too high for each Sn atom, as our fit to measured intermetallics also finds, with a wide scatter. That changes its energy above the hull only where elemental Sn is a competing phase."], "structure": {"cell": {"a": 5.909}, "sites": [["Ni", "4a", 0, 0, 0], ["Ga", "4c", 0.25, 0.25, 0.25], ["Sn", "4d", 0.75, 0.75, 0.75]], "relaxed_in": "r²SCAN", "starting_structure": "a calculated one from the Open Quantum Materials Database"}, "values": {"unscreened_plasma_energy_of_free_electrons_eV": 7.35, "lowest_plasmon_eV": 14.93, "interband_onset_eV": null, "reflectance_percent": {"450 nm": 69, "550 nm": 59, "633 nm": 42, "650 nm": 40}, "permittivity_at_633_nm": {"ε1": 8.7, "ε2": 14}, "dip_in_reflectance": {"wavelength_nm": 670, "reflectance_percent": 40}, "interband_ε2": {"0.5 eV": 35, "0.75 eV": 14, "1 eV": 9.3, "1.25 eV": 8.4, "1.5 eV": 8.6, "2 eV": 14, "3 eV": 10, "5 eV": 8.8}, "colour_CIELAB": {"L*": 80, "a*": -8, "b*": -11, "C*": 13}, "sunlight_absorbed_by_an_opaque_piece_percent": 34, "daylight_through_a_10_nm_film_percent": 16, "absorption_of_a_small_sphere_in_water_um2_per_um3": {"400 to 700 nm": 12, "700 to 1350 nm": 7.9}, "mean_interband_ε2_from_800_to_2500_nm": 13}, "ground_state": {"method": "r²SCAN", "program": "dft", "energy_above_hull_meV_per_atom": 44, "magnetic_order": "none"}, "notes_on_the_results": {"notes": ["The mean ε₁ first rises through zero at 1.72 eV, but with an ε₂ of 11 that is too damped to count as a plasmon. The lowest zero that is sharp, or has little loss, is the plasmon at 14.93 eV.", "Up to 8 eV, the mean ε₂ of the transitions between bands has local peaks of 32 at 2.4 eV and 12 at 3.6 eV. It is already over 1 at 0.3 eV, the lowest energy that is looked at, so no onset is given. A clear window, in which it stays under 1 just above the plasmon, is looked for only where the plasmon lies under 5 eV.", "Between 0.5 and 5 eV, a small sphere of it in water absorbs with its most prominent peak at 1.64 eV, where its cross-section for each volume is 17 μm² per μm³ and ε is −2.8 + 10i. By 5 eV that cross-section has risen further, to 60. The sphere's plasmon needs ε₁ near −3.5 and a small ε₂."]}, "run_times": {"this_property": ["r²SCAN single point with independent-particle optics (3 atoms, 11×11×11 k-mesh, 22 empty bands, k·p interpolation between the k-points): 2.3 min on 4 vCPUs (AMD EPYC)."]}}